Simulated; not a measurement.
{"title": "The residual resistivity of Os2Al3 (Os2Al3 type) with Al on sites of Os, 6.0 for each 100 of all its sites, which is 15% of its Os sites", "composition, at.%": {"Al": 66.0, "Os": 34.0}, "the perfect crystal": "Os2Al3 (Os2Al3 type), I4/mmm (139)", "series": ["The residual resistivity of Os2Al3 (Os2Al3 type) with Al on sites of Os", "The residual resistivity of Os2Al3 (Os2Al3 type) with defects, about 6 for each 100 of all the crystal's sites", "The residual resistivity of aluminides with Al on sites of the other element, about 6 for each 100 of all the crystal's sites"], "method": "The Kubo–Greenwood formula, summed by our own script on the levels and velocities of plane-wave PAW DFT in VASP 6.6.1, in r²SCAN, PBEsol and LDA, all on structures that PBEsol relaxed at 400 eV on 2×2×2 k-points. Each method has one self-consistent run on each cell, on 8 other inequivalent k-points, at 400 eV, with a Gaussian smearing of 0.1 eV and the PBE PAW datasets Al and Os. The runs have no spin, and no moments were tried. A periodic cell conducts perfectly by itself, so each one's conductivity, as a mean over directions, was summed with an added scattering rate η of 0.1 to 0.5 eV (a Lorentzian's half width), and fitted to 1/(ρ + aη) + cη. The result is the cells' mean ρ, and the extrapolation is our own. The atoms are at rest, so it leaves out phonons, as well as grain boundaries, surfaces, spin–orbit coupling and localisation beyond the cell.", "structures found by": "Three supercells of different shapes each had 120 Al and 80 Os sites. In each, 12 random Os atoms were replaced by Al. Each cell was shaken and relaxed on the learned potential PET-MAD, and PBEsol then relaxed its atoms and its cell. The disorder is frozen in, and wasn't annealed. We didn't calculate whether the crystal would hold so much, or would hold it in this form, so a real film may instead have other defects, clusters or a second phase.", "our tests": "We compared about 680 of our results with about 3 defects for each 100 sites, in PBEsol, with the dilute limit by another method and program, which they needn't match exactly. In hosts with ample carriers, about 530 defects with no spin gave a median of 0.99 times that limit, with four fifths between 0.78 and 1.22 times, and all between 0.3 and 2.5. Another 70 weak scatterers, whose limit is under 5 µΩ·cm, gave 0.8 to 2.3 times, and 34 that were run with spin 0.2 to 1.9. In semimetals and other hosts with few carriers, 46 gave 0.1 to 3.3 times. That leaves out the cases that we call unresolved and ten whose guests lay in another place, and no larger amount was compared. The functionals share these errors, so their spread is no bound on them.", "lab check": "This method narrowly passed its lab check on crystals. r²SCAN (or PBEsol, for three with moments) was off by a factor of 1.32 on average, where our limit for passing is 1.35, against the measured residual resistivities of 21 crystals with 2 to 26% of vacancies or solutes. It gave 0.6 to 1.3 times the measured value, but 3.5 times for one nitride whose perfect crystal is unstable. It put in the right order all ten pairs that differ only in amount, and whose measured values differ by over 20%. None had interstitials or exchanged atoms, and none was of NiAl, TiN, Ru, Mo, Rh or Ir.", "doubts": ["Spin–orbit coupling, which these values lack, raised the resistivity of a lone defect of their sort by 25% in our other runs."], "results": {"r²SCAN": {"the residual resistivity, in µΩ·cm": 236, "the same from each cell alone, µΩ·cm": [241, 219, 247], "the same from η of 0.2 to 0.6 eV, µΩ·cm": 244, "the same for the perfect crystal, which should give zero, µΩ·cm": 2.3, "states at the Fermi level, per eV and atom": 0.27}, "PBEsol": {"the residual resistivity, in µΩ·cm": 233, "the same from each cell alone, µΩ·cm": [244, 220, 235], "the same from η of 0.2 to 0.6 eV, µΩ·cm": 242, "the same for the perfect crystal, which should give zero, µΩ·cm": 1.8, "states at the Fermi level, per eV and atom": 0.3, "the perfect crystal's states there": 0.36}, "LDA": {"the residual resistivity, in µΩ·cm": 231, "the same from each cell alone, µΩ·cm": [244, 218, 232], "the same from η of 0.2 to 0.6 eV, µΩ·cm": 240, "the same for the perfect crystal, which should give zero, µΩ·cm": 1.8, "states at the Fermi level, per eV and atom": 0.3, "the perfect crystal's states there": 0.35}}, "the methods' range, as % of their mean": 2, "the resistivity over the number of defects for each 100 of all the sites, µΩ·cm": {"r²SCAN": 39, "PBEsol": 39, "LDA": 38}, "each element's rough share of the states at the Fermi level within the atoms' spheres, in r²SCAN, %": {"Al": 17, "Os": 83}, "the relaxed cells, in PBEsol": {"density, g/cm³": 9.86, "the perfect crystal's density, g/cm³": 11.2, "swelling over the perfect crystal with as many sites, % by volume (unsure by 0.5 points or more)": 1.8, "the largest principal strain of any cell against the perfect crystal, at equal volumes, % (unsure by up to 2 points)": 0.3, "rms move of the atoms from their sites, Å": 0.12, "shortest and typical distance from an atom of the first element to the nearest of the second, Å": {"Os–Os": [2.98, 3.07], "Os–Al": [2.46, 2.52], "Al–Al": [2.54, 2.65]}}, "the first cell": {"vectors, Å": [[6.242, 12.495, -0.001], [-12.479, 6.245, 0.002], [-0.002, -0.001, 14.26]], "atoms, Å": [["Al", -6.13, 18.66, 14.21], ["Al", -12.42, 6.26, 2.84], ["Al", 0.01, 0.04, 11.49], ["Al", 0.01, 15.6, 14.23], ["Al", -0.02, 15.58, 2.69], ["Al", -0.02, 15.58, 11.49], ["Al", -6.28, 3.26, 5.78], ["Al", -3.19, 3.19, 14.21], ["Al", -3.1, 3.12, 2.82], ["Al", -3.11, 3.06, 11.47], ["Al", -1.64, 1.48, 7.19], ["Al", -1.52, 1.58, 9.9], ["Al", -1.57, 1.53, 4.4], ["Al", -1.61, 1.49, 1.33], ["Al", 0.08, 3.2, 14.23], ["Al", 0.01, 3.1, 2.76], ["Al", 0.0, 3.11, 11.53], ["Al", 0.04, 3.1, 5.77], ["Al", -9.41, 6.15, 14.21], ["Al", -9.37, 6.24, 2.77], ["Al", -9.34, 6.26, 11.48], ["Al", -7.93, 4.76, 7.22], ["Al", -7.79, 4.65, 9.97], ["Al", -7.91, 4.71, 4.27], ["Al", -6.15, 6.12, 14.21], ["Al", -6.25, 6.13, 2.79], ["Al", -6.27, 6.22, 11.5], ["Al", -4.58, 4.75, 7.21], ["Al", -4.71, 4.63, 9.95], ["Al", -4.59, 4.71, 4.27], ["Al", -3.22, 6.11, 0.04], ["Al", -3.06, 6.28, 2.75], ["Al", -3.13, 6.18, 11.42], ["Al", -1.76, 4.63, 7.1], ["Al", -1.59, 4.61, 9.99], ["Al", -1.55, 4.7, 4.31], ["Al", 0.02, 6.11, 0.08], ["Al", 0.01, 6.27, 2.76], ["Al", 0.02, 6.32, 11.52], ["Al", -0.09, 6.13, 8.42], ["Al", 1.73, 4.61, 7.07], ["Al", 1.59, 4.67, 9.98], ["Al", 1.61, 4.75, 4.32], ["Al", -9.25, 12.37, 0.07], ["Al", -9.32, 12.52, 2.77], ["Al", -9.3, 12.45, 11.49], ["Al", -9.14, 12.47, 8.48], ["Al", -10.81, 7.73, 7.2], ["Al", -10.93, 7.83, 9.95], ["Al", -10.87, 7.76, 4.33], ["Al", -9.42, 9.46, 14.23], ["Al", -9.37, 9.35, 2.85], ["Al", -9.34, 9.33, 11.49], ["Al", -7.78, 7.75, 7.16], ["Al", -7.76, 7.8, 9.93], ["Al", -7.77, 7.75, 4.41], ["Al", -7.71, 7.83, 1.36], ["Al", -6.14, 9.47, 14.22], ["Al", -6.16, 9.39, 2.87], ["Al", -6.19, 9.31, 11.52], ["Al", -4.82, 7.57, 7.13], ["Al", -4.71, 7.69, 10.0], ["Al", -4.76, 7.64, 4.24], ["Al", -3.24, 9.5, 0.04], ["Al", -3.16, 9.32, 2.72], ["Al", -3.18, 9.45, 11.45], ["Al", -3.33, 9.3, 5.64], ["Al", -3.34, 9.4, 8.59], ["Al", -1.56, 7.87, 7.08], ["Al", -1.57, 7.9, 9.84], ["Al", -1.51, 7.82, 4.33], ["Al", -1.72, 7.83, 12.95], ["Al", 0.0, 9.53, 0.08], ["Al", -0.01, 9.36, 2.77], ["Al", -0.02, 9.35, 11.41], ["Al", 1.59, 7.95, 7.04], ["Al", 1.54, 7.78, 9.82], ["Al", 1.57, 7.81, 4.34], ["Al", 1.72, 7.88, 12.97], ["Al", 3.24, 9.53, 0.06], ["Al", 3.13, 9.39, 2.75], ["Al", 3.17, 9.47, 11.39], ["Al", -7.72, 10.67, 7.11], ["Al", -7.7, 10.81, 9.98], ["Al", -7.78, 10.87, 4.32], ["Al", -6.24, 12.5, 14.26], ["Al", -6.28, 12.54, 2.72], ["Al", -6.31, 12.55, 11.53], ["Al", -6.42, 12.66, 5.76], ["Al", -4.8, 11.07, 7.11], ["Al", -4.8, 11.07, 9.99], ["Al", -4.76, 11.07, 4.31], ["Al", -3.14, 12.49, 14.25], ["Al", -3.14, 12.52, 2.78], ["Al", -3.11, 12.5, 11.45], ["Al", -1.64, 10.86, 7.16], ["Al", -1.53, 10.95, 9.91], ["Al", -1.67, 10.86, 4.26], ["Al", -0.01, 12.48, 14.24], ["Al", -0.02, 12.52, 2.7], ["Al", -0.02, 12.49, 11.5], ["Al", 0.0, 12.36, 5.75], ["Al", 1.7, 10.88, 7.18], ["Al", 1.52, 10.97, 9.93], ["Al", 1.59, 10.87, 4.26], ["Al", 3.01, 12.39, 14.19], ["Al", 3.08, 12.47, 2.84], ["Al", 3.13, 12.51, 11.46], ["Al", 4.69, 10.97, 7.14], ["Al", 4.73, 10.98, 9.94], ["Al", 4.72, 10.98, 4.33], ["Al", -7.82, 14.35, 7.15], ["Al", -7.76, 14.15, 9.97], ["Al", -7.85, 14.17, 4.26], ["Al", -6.22, 15.64, 14.25], ["Al", -6.22, 15.64, 2.78], ["Al", -6.23, 15.63, 11.49], ["Al", -4.62, 14.16, 7.18], ["Al", -4.71, 14.05, 9.94], ["Al", -4.65, 14.1, 4.31], ["Al", -3.15, 15.62, 14.23], ["Al", -3.12, 15.61, 2.75], ["Al", -3.12, 15.6, 11.45], ["Al", -1.72, 14.07, 7.22], ["Al", -1.56, 14.04, 9.9], ["Al", -1.59, 14.06, 4.28], ["Al", 1.7, 14.05, 7.21], ["Al", 1.53, 14.04, 9.92], ["Al", 1.55, 14.07, 4.28], ["Al", -4.67, 17.19, 7.16], ["Al", -4.68, 17.2, 9.97], ["Al", -4.66, 17.18, 4.35], ["Os", 0.02, 0.06, 5.65], ["Os", 0.01, 0.04, 8.65], ["Os", 0.0, 15.6, 8.54], ["Os", -3.15, 3.11, 5.59], ["Os", -3.11, 3.11, 8.67], ["Os", -1.56, 1.57, 12.88], ["Os", 0.02, 3.23, 8.56], ["Os", -9.35, 6.23, 5.64], ["Os", -9.35, 6.26, 8.72], ["Os", -7.8, 4.66, 12.75], ["Os", -7.81, 4.69, 1.5], ["Os", -6.24, 6.07, 5.59], ["Os", -6.24, 6.2, 8.68], ["Os", -4.67, 4.65, 12.7], ["Os", -4.67, 4.64, 1.54], ["Os", -3.09, 6.29, 5.6], ["Os", -3.05, 6.27, 8.69], ["Os", -1.54, 4.73, 12.73], ["Os", -1.55, 4.64, 1.52], ["Os", 0.02, 6.22, 5.7], ["Os", 1.57, 4.75, 12.73], ["Os", 1.58, 4.68, 1.56], ["Os", -9.25, 12.51, 5.69], ["Os", -10.9, 7.83, 12.79], ["Os", -10.89, 7.82, 1.51], ["Os", -9.36, 9.34, 5.6], ["Os", -9.34, 9.38, 8.68], ["Os", -7.77, 7.81, 12.88], ["Os", -6.12, 9.29, 5.59], ["Os", -6.12, 9.33, 8.66], ["Os", -4.58, 7.78, 12.74], ["Os", -4.76, 7.77, 1.52], ["Os", -1.56, 7.81, 1.37], ["Os", 0.0, 9.46, 5.59], ["Os", 0.02, 9.39, 8.59], ["Os", 1.57, 7.82, 1.41], ["Os", 3.14, 9.41, 5.58], ["Os", 3.12, 9.37, 8.7], ["Os", -7.79, 10.91, 12.75], ["Os", -7.78, 10.84, 1.56], ["Os", -6.37, 12.51, 8.57], ["Os", -4.69, 10.97, 12.71], ["Os", -4.71, 10.96, 1.54], ["Os", -3.11, 12.49, 5.61], ["Os", -3.17, 12.43, 8.63], ["Os", -1.56, 10.87, 12.73], ["Os", -1.59, 10.94, 1.52], ["Os", -0.02, 12.5, 8.5], ["Os", 1.54, 10.85, 12.71], ["Os", 1.56, 10.94, 1.53], ["Os", 3.05, 12.5, 5.6], ["Os", 3.12, 12.48, 8.68], ["Os", 4.69, 10.96, 12.74], ["Os", 4.71, 11.06, 1.54], ["Os", -7.91, 14.08, 12.75], ["Os", -7.8, 14.09, 1.49], ["Os", -6.22, 15.6, 5.6], ["Os", -6.23, 15.65, 8.66], ["Os", -4.7, 14.05, 12.74], ["Os", -4.69, 14.07, 1.5], ["Os", -3.07, 15.61, 5.62], ["Os", -3.13, 15.63, 8.69], ["Os", -1.57, 14.04, 12.75], ["Os", -1.57, 14.05, 1.47], ["Os", 1.56, 14.03, 12.74], ["Os", 1.63, 14.05, 1.51], ["Os", -4.67, 17.17, 12.71], ["Os", -4.67, 17.2, 1.52]]}, "run_times": ["relaxations with the learned potential PET-MAD, and not DFT, 4 runs (200 atoms): 30 to 46 s each on 4 vCPUs (AMD EPYC, Intel Xeon).", "PBEsol relaxation, in VASP, 4 runs (200 atoms): 738 to 1,177 s each on 32 vCPUs (AMD EPYC).", "r²SCAN single point with optical matrix elements, in VASP, 6 runs (200 atoms): 1,021 to 2,306 s each on 32 vCPUs (AMD EPYC).", "PBEsol single point with optical matrix elements, in VASP, 6 runs (200 atoms): 587 to 1,626 s each on 32 vCPUs (AMD EPYC, Intel Xeon).", "LDA single point with optical matrix elements, in VASP, 6 runs (200 atoms): 870 to 1,578 s each on 32 vCPUs (AMD EPYC, Intel Xeon)."]}